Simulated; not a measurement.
{"formula": "MgTiO3", "space_group": "R-3", "property": "the elastic constants, and the bulk, shear and Young's moduli", "method": {"name": "small strains, starting from the crystal as relaxed in LDA", "program": "our DFT code", "run_in": "LDA", "as_run": ["Our DFT code strained the relaxed crystal, in LDA."], "in_general": "The cell is strained slightly along each independent direction, its atoms are relaxed, and the elastic constants are read from the stresses, in the ground state's own method and magnetic order. The moduli are Hill's means for a dense polycrystal at 0 K. They say how a perfect crystal gives at first, and nothing of when it yields or breaks. Our DFT code, VASP or ABINIT gives the forces and stresses, and our own scripts fit the constants to them. Outside our DFT code they also relax the atoms, and they correct VASP's stress for its cutoff."}, "notes": ["Our DFT code strained the relaxed crystal, in LDA."], "structure": {"cell": {"a": 5, "c": 13.686}, "sites": [["Mg", "6c", 0, 0, 0.1451], ["Ti", "6c", 0, 0, 0.3556], ["O", "18f", 0.0187, 0.3723, 0.9198]], "relaxed_in": "LDA", "starting_structure": "a measured one from the Crystallography Open Database"}, "values": {"bulk_modulus_in_GPa": 187, "shear_modulus_in_GPa": 95, "Young's_modulus_in_GPa": 243}, "notes_on_the_results": {"notes": ["Elastic constants in GPa (atoms relaxed under strains of about 1%, x along a and y in the plane of a and b): C₁₁ = 351, C₁₂ = 156, C₁₃ = 102, C₃₃ = 285, C₄₄ = 87.8, C₁₄ = 13.3, C₁₅ = 6.3.", "A polycrystal, by Hill's mean: bulk modulus 187 GPa, shear modulus 94.8 GPa, Young's modulus 243 GPa, Poisson's ratio 0.28."]}, "run_times": {"this_calculation": ["Our DFT code, LDA relaxation in a fixed cell for the elastic constants, 4 runs (10 atoms, 6×6×6 k-mesh, 5 steps): 9 to 20 s each on 16 vCPUs, summing to 52 s."]}}